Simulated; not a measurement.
{"formula": "Zr5Zn3", "space_group": "P4/mmm", "property": "relaxed structure and formation energy", "method": {"name": "r²SCAN", "program": "dft", "known_error": "On alloys and other crystals with few anions or none in our tests, it missed measured formation enthalpies by 0.05 eV per atom and volumes by 1.5% on average. Its competing phases and elements may have used any of our builds. Put on one zero, their energies agreed within 0.13 meV per atom in nine of ten, but about one magnetic run in fifty ended in another state."}, "notes": ["A learned potential took the relaxation's first steps, and DFT finished it. No distortion of lower symmetry was looked for, except any that an order of spins or orbitals brings, so the crystal may be unstable against one.", "The hull is built from a list of measured and predicted phases of these elements, in the same method. Most of those were relaxed by a learned potential and then loosely by DFT, which in a few left the potential's cell as it was.", "In our tests the cohesive energies of 22 transition metals missed by 0.4 eV per atom on average, and a compound carries its elements' errors in proportion.", "The states at the Fermi level are averaged over about 0.1 eV.", "A label such as Zr1 counts that element's sites, in the structure's order.", "The formation energy is relative to ω-Zr (lower in r²SCAN than its usual form) and hcp Zn.", "Our list of phases has no other structure of this formula, so none was compared."], "values": {"formation_energy_eV_per_atom": -0.228, "energy_above_hull_meV_per_atom": 13, "cohesive_energy_eV_per_atom": 4.34, "band_gap_eV": 0.0, "states_at_fermi_level_per_eV_per_atom": 0.78, "unenhanced_sommerfeld_coefficient_mJ_per_K2_per_mol_of_atoms": 1.84, "density_g_per_cm3": 6.81, "volume_Å3_per_atom": 19.89, "magnetic_order": "none", "dimensions_of_bonding": 3, "is_polar": false, "nearest_neighbours_Å": {"Zr–Zn": 2.88}, "neighbours": {"Zr1": "8 Zn at 2.88 Å and 6 Zr (4 at 3.30 and 2 at 3.46 Å)", "Zr2": "4 Zn at 2.92 Å and 9 Zr (4 at 3.14, 4 at 3.30 and 1 at 3.46 Å)", "Zr3": "4 Zn at 2.92 Å and 9 Zr (4 at 3.14, 4 at 3.30 and 1 at 3.53 Å)", "Zn1": "8 Zr at 2.92 Å and 4 Zn at 3.30 Å", "Zn2": "8 Zr (4 at 2.88 and 4 at 2.92 Å) and 4 Zn at 3.30 Å"}, "lowest_mixture_of_other_formulas": [{"formula": "ZrZn", "space_group": "Pm-3m", "share_of_atoms": 0.75, "formation_energy_eV_per_atom": -0.322, "structure_is_from": "the Materials Project"}, {"formula": "Zr", "share_of_atoms": 0.25}], "energy_above_that_mixture_meV_per_atom": 13}, "structure": {"cell": {"a": 3.295, "c": 14.65}, "sites": [["Zr", "1a", 0, 0, 0], ["Zr", "2g", 0, 0, 0.2358], ["Zr", "2h", 0.5, 0.5, 0.3796], ["Zn", "1b", 0, 0, 0.5], ["Zn", "2h", 0.5, 0.5, 0.116]], "relaxed_in": "r²SCAN", "before_relaxation": {"source": "a calculated one from the Alexandria database", "space_group": "P4/mmm", "cell": {"a": 3.312, "c": 14.67}, "sites": [["Zr", "1a", 0, 0, 0], ["Zr", "2g", 0, 0, 0.2368], ["Zr", "2h", 0.5, 0.5, 0.3794], ["Zn", "1b", 0, 0, 0.5], ["Zn", "2h", 0.5, 0.5, 0.1168]]}}, "notes_on_the_results": {"notes": ["The relaxed crystal is itself among the listed phases, one from Alexandria.", "No lower state came from starting with parallel or opposed spins."]}, "run_times": {"relaxation_and_ground_state": ["The learned potential PET-MAD, first guess at the structure, which DFT may not use (8 atoms): 20 s on 4 vCPUs (AMD EPYC).", "r²SCAN single point, 14 runs: from 8 s (8 atoms, 256 k-points, light settings) to 48 s (16 atoms, 128 k-points, spin-polarised, light settings) on 4 vCPUs (AMD EPYC), summing to 4.3 min.", "r²SCAN single point, 3 runs (16 atoms, 128 k-points, spin-polarised, light settings): 14 to 16 s each on 16 vCPUs (AMD EPYC), summing to 45 s.", "r²SCAN relaxation (8 atoms, 256 k-points, 5 steps): 18 s on 4 vCPUs (AMD EPYC).", "r²SCAN relaxation (8 atoms, 576 k-points, 4 steps): 11 s on 16 vCPUs (AMD EPYC).", "r²SCAN single point with band energies (8 atoms, 288 k-points, bands at 145 k-points): 19 s on 4 vCPUs (AMD EPYC).", "Together these used 36 vCPU-minutes."]}}